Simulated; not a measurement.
{"subject": "A step of wet etching: the Si–N bond of Si(NH₂)₃–NHSi(NH₂)₃, attacked in water by HF with H₃O⁺, with 3 further water molecules", "context": "The cluster is a free molecule that stands for one site of silicon nitride, with no lattice to hold it. The etchant is met in acidified HF. Clusters and etchants are crossed systematically, so this needn't be a workable etch, and one step's rate isn't a film's etch rate.", "cluster_smiles": "N[Si](N)(N)[NH:2][Si:1](N)(N)N", "etchant_smiles": "[FH:3].[OH3+]", "numbered_atoms": "1 is the centre, 2 leaves it, and 3 or an atom like it attacks. Protons on N, O, S and halogens are free to move, so the names are of the starting forms.", "total_charge": 1, "method": {"search": "A learned potential (OrbMol-v2), with a correction for the solvent that we fitted to DFT, searched at random for the complexes, intermediates and saddles, with protons passing directly or by way of the other molecules. It kept only paths on which the named etchant breaks the named bond, though a water may bind the centre too, and which leave the cluster's other bonds whole. So an attack by another of the molecules, on another bond or on a capping group may be faster. Most of that search ran on a quicker network that we taught to copy the potential, which then refined the lowest. All structures are closed shells, so no path by way of radicals, or of the solid's own electrons and holes, was searched.", "structures_and_vibrations": "B3LYP-D4 in PySCF, in a C-PCM continuum of water with SMD's radii (but at least 2 Å for metals), then converged the lowest candidates, followed each saddle downhill to both its ends by relaxations in short steps, and gave the vibrations, by differences of its forces. Its basis is def2-SVP on H to F, and def2-TZVP on heavier atoms without the main groups' f functions, with diffuse functions on N, chalcogens and halogens. Every structure, vibration and energy here is from DFT or beyond. ", "energies": "Final energies are single points by PySCF, in the def2-TZVPD basis with density fitting, in SMD's continuum of water at 25 °C, with SMD18's radii for Br and I and at least 2 Å for each metal. Elements past Kr have def2's scalar-relativistic core potentials, and there is no other relativity, no spin–orbit coupling and no counterpoise correction. The second continuum is C-PCM, with 1.2 times the van der Waals radii (1.32 Å for H, and at least 2.4 Å for metals) and no surface tensions. The values in a vacuum are on the same structures. There most ions with two or more negative charges don't bind their last electrons, which only the basis holds in. CCSD(T) is a composite estimate of its basis limit in a vacuum, with ωB97M-V's solvation energy added: Hartree–Fock in quadruple zeta, MP2's correlation extrapolated from triple and quadruple zeta (both by PySCF), and Psi4's DLPNO-CCSD(T) less its local MP2 in triple zeta, with its normal cut-offs, but for a tight one on pairs and looser ones on triples. The bases are jun-cc-pV(n+d)Z for H, B to F and Al to Cl, cc-pwCVnZ for the d block, and aug-cc-pwCVnZ less its highest diffuse shell for the heavier p block, with core potentials from Cu on. The d block's outer cores and the heavier p block's d shells are correlated, and other cores are frozen. On 14 small reactions of ours, the local approximation was 0.014 eV (0.6% of their mean size) from canonical CCSD(T) on average, and at most 0.04 eV (3%), and bound every complex a little too weakly.", "charges_and_bond_orders": "Charges, Wiberg's bond orders (both in intrinsic atomic orbitals) and frontier levels are ωB97M-V's in SMD. Atoms are numbered by their lines in that point's own structure, and angles are in degrees.", "free_energies": "A free energy adds to each method's energy the zero-point and thermal terms of a rigid rotor and harmonic oscillator, with Grimme's free-rotor entropy for soft modes, at 1 mol/L. Each state is the lowest arrangement that was found for it, with no symmetry number or entropy of conformers, so values are for one bond. Changes of conformer and of hydrogen bonds, the moves of protons away from an intermediate's centre or within the reactants' and products' complexes, and a metal's uptake of water are all taken to be fast.", "barriers_and_rates": "The barrier is the largest rise in free energy along the path, from the separate reactants, their complex, or any intermediate that is reached before that rise's top. B3LYP-D4, with estimated thermal terms, judges which minima off the path are so reached. But where such a minimum seemed deep enough to raise the barrier, and its way in lay within about 30 kJ/mol of that top, ωB97M-V at 25 °C settles it for all methods. Every method's barrier is along the path that is lowest by ωB97M-V, which needn't be its own lowest. Rates are Eyring's, with no tunnelling or recrossing. The continuum is that of pure water at 25 °C at every temperature, which is a rough stand-in for a hot or concentrated bath, and its own entropy is counted in the energy. Bringing molecules together costs a gas's entropy here, so a barrier from the separate reactants probably grows too fast with temperature, by roughly 15 kJ/mol in 100 K, and these rates give no reliable activation energy."}, "known_errors": "These calculations missed their check against measurements, in every method. On 31 measured rates of molecules in water, ωB97M-V's barriers are 13 kJ/mol (17%) off on average, which is over a hundredfold in rate. It orders 49 of 53 clearly different pairs of molecules' rates rightly, but its differences are about as far off as the measured ones are large. Against 19 etch rates of Si, Ge and their compounds, each taken as one site's barrier, it's 27 kJ/mol (30%) off, and orders only 16 of 21 clear pairs rightly, so it doesn't predict selectivities. Its 22 activation energies are 30 kJ/mol (51%) too low on average. No molecule tested an oxidation, fluoride's attack on Si, or any bond of Si or Ge but Si–O, and nothing tested HfO₂, ZrO₂, a low-k film or any III–V compound but AlN. For Si–N bonds, ωB97M-V's barriers are 38 kJ/mol (40%) too low on average against six etch rates of silicon nitride, and they wrongly make it faster than silica in dilute HF. In our own tests, three new searches in place of the one, with an earlier and less thorough way of following them up, moved 102 barriers by 4 kJ/mol (6%) on average, 13 of them by over 10, and by at most 26. Converging and vibrating the structures again in a triple-zeta basis on every atom moved 21 smaller cases' barriers by 1.2 kJ/mol (1.4%) on average, and by at most 4. The forces leave out the grid's response. Adding it, on a finer grid, moved 34 structures' free energies by 0.3 kJ/mol on average (0.4% of a typical barrier), and by at most 3.", "separate_reactants": {"about": "The zero of every level is the cluster alone at 1 mol/L, and the etchant together with its waters at 1 mol/L, each in the continuum. That leaves out the coming together of HF and H₃O⁺ from a dilute bath, whose free energy is +21 kJ/mol by ωB97M-V at 1 mol/L, from three waters round each.", "cluster": {"centre": "Si6", "centre's_charge": 1.73, "centre's_neighbours": [{"atoms": "Si6–N5", "group": "NH(Si), which leaves", "length_ang": 1.728, "bond_order": 0.76, "charge": -1.21, "hydrogen_bonds_accepted": 0}, {"atoms": "Si6–N7", "group": "NH₂", "length_ang": 1.723, "bond_order": 0.8, "charge": -1.06, "hydrogen_bonds_accepted": 0, "angle_from_the_leaving_atom": 121}, {"atoms": "Si6–N8", "group": "NH₂", "length_ang": 1.724, "bond_order": 0.79, "charge": -1.06, "hydrogen_bonds_accepted": 0, "angle_from_the_leaving_atom": 105}, {"atoms": "Si6–N9", "group": "NH₂", "length_ang": 1.728, "bond_order": 0.8, "charge": -1.06, "hydrogen_bonds_accepted": 0, "angle_from_the_leaving_atom": 104}], "highest_filled_eV": -8.994, "lowest_empty_eV": 0.73}, "etchant_with_its_waters": {"molecules": "HF + H₃O⁺ + 3 H₂O", "highest_filled_eV": -12.274, "imaginary_modes_counted_as_real_per_cm": ["30i"]}}, "mechanism": "associative: the centre takes a new group, and the bond breaks afterwards", "lowest_path_found": [{"point": "the reactants' complex", "molecules": "Si₂H₁₅N₇²⁺ + F⁻ + 4 H₂O", "free_energy_at_25_C_kJ_per_mol": {"ωB97M-V": -78.4, "PBE0-D3(BJ)": -85.1, "r²SCAN-D4": -80.0, "LC-ωPBE-D3(BJ)": -83.2, "ωB97M-V in C-PCM": -88.4}, "energy_without_thermal_terms_by_ωB97M-V_kJ_per_mol": -156.0, "centre": "Si6", "centre's_charge": 1.78, "centre's_neighbours": [{"atoms": "Si6–N5", "group": "NH(Si), which leaves", "length_ang": 1.712, "bond_order": 0.77, "charge": -1.21, "hydrogen_bonds_accepted": 0}, {"atoms": "Si6–N7", "group": "NH₃", "length_ang": 1.839, "bond_order": 0.54, "charge": -0.82, "hydrogen_bonds_accepted": 0, "angle_from_the_leaving_atom": 104}, {"atoms": "Si6–N8", "group": "NH₂", "length_ang": 1.688, "bond_order": 0.89, "charge": -1.04, "hydrogen_bonds_accepted": 0, "angle_from_the_leaving_atom": 110}, {"atoms": "Si6–N9", "group": "NH₂", "length_ang": 1.694, "bond_order": 0.88, "charge": -1.04, "hydrogen_bonds_accepted": 0, "angle_from_the_leaving_atom": 118}]}, {"point": "saddle 1", "what": "Between the two ends of its descents, Si6–F10 forms.", "unstable_mode_per_cm": "148i", "that_mode_mostly_changes": ["Si6–F10"], "free_energy_at_25_C_kJ_per_mol": {"ωB97M-V": -61.0, "PBE0-D3(BJ)": -58.0, "r²SCAN-D4": -59.6, "LC-ωPBE-D3(BJ)": -61.1, "ωB97M-V in C-PCM": -65.4}, "energy_without_thermal_terms_by_ωB97M-V_kJ_per_mol": -147.2, "centre": "Si6", "centre's_charge": 1.75, "centre's_neighbours": [{"atoms": "Si6–N5", "group": "NH(Si), which leaves", "length_ang": 1.716, "bond_order": 0.78, "charge": -1.18, "hydrogen_bonds_accepted": 0}, {"atoms": "Si6–N7", "group": "NH₃", "length_ang": 1.857, "bond_order": 0.53, "charge": -0.78, "hydrogen_bonds_accepted": 0, "angle_from_the_leaving_atom": 113}, {"atoms": "Si6–N8", "group": "NH₂", "length_ang": 1.745, "bond_order": 0.76, "charge": -1.04, "hydrogen_bonds_accepted": 1, "angle_from_the_leaving_atom": 101}, {"atoms": "Si6–N9", "group": "NH₂", "length_ang": 1.693, "bond_order": 0.88, "charge": -1.03, "hydrogen_bonds_accepted": 0, "angle_from_the_leaving_atom": 124}, {"atoms": "Si6–F10", "group": "F", "length_ang": 2.338, "bond_order": 0.16, "charge": -0.69, "hydrogen_bonds_accepted": 2, "angle_from_the_leaving_atom": 80}]}, {"point": "intermediate 1", "what": "an adduct", "molecules": "Si₂H₁₅N₇F⁺ + 4 H₂O", "free_energy_at_25_C_kJ_per_mol": {"ωB97M-V": -123.4, "PBE0-D3(BJ)": -123.8, "r²SCAN-D4": -124.2, "LC-ωPBE-D3(BJ)": -126.3, "ωB97M-V in C-PCM": -128.8}, "energy_without_thermal_terms_by_ωB97M-V_kJ_per_mol": -208.0, "centre": "Si6", "centre's_charge": 1.77, "centre's_neighbours": [{"atoms": "Si6–N5", "group": "NH(Si), which leaves", "length_ang": 1.749, "bond_order": 0.73, "charge": -1.19, "hydrogen_bonds_accepted": 0}, {"atoms": "Si6–N7", "group": "NH₂", "length_ang": 1.754, "bond_order": 0.74, "charge": -1.0, "hydrogen_bonds_accepted": 1, "angle_from_the_leaving_atom": 118}, {"atoms": "Si6–N8", "group": "NH₂", "length_ang": 1.754, "bond_order": 0.74, "charge": -1.0, "hydrogen_bonds_accepted": 1, "angle_from_the_leaving_atom": 119}, {"atoms": "Si6–N9", "group": "NH₃", "length_ang": 1.998, "bond_order": 0.43, "charge": -0.78, "hydrogen_bonds_accepted": 0, "angle_from_the_leaving_atom": 89}, {"atoms": "Si6–F10", "group": "F", "length_ang": 1.732, "bond_order": 0.46, "charge": -0.64, "hydrogen_bonds_accepted": 0, "angle_from_the_leaving_atom": 91}]}, {"point": "saddle 2", "what": "Between the two ends of its descents, H32 moves from O12 to N7.", "unstable_mode_per_cm": "464i", "that_mode_mostly_changes": ["O12–H32", "N7–H32"], "free_energy_at_25_C_kJ_per_mol": {"ωB97M-V": -96.2, "PBE0-D3(BJ)": -103.4, "r²SCAN-D4": -108.6, "LC-ωPBE-D3(BJ)": -103.7, "ωB97M-V in C-PCM": -102.8}, "energy_without_thermal_terms_by_ωB97M-V_kJ_per_mol": -177.9, "centre": "Si6", "centre's_charge": 1.78, "centre's_neighbours": [{"atoms": "Si6–N5", "group": "NH(Si), which leaves", "length_ang": 1.732, "bond_order": 0.76, "charge": -1.19, "hydrogen_bonds_accepted": 0}, {"atoms": "Si6–N7", "group": "NH₃", "length_ang": 1.83, "bond_order": 0.59, "charge": -0.85, "hydrogen_bonds_accepted": 0, "angle_from_the_leaving_atom": 115}, {"atoms": "Si6–N8", "group": "NH₂", "length_ang": 1.732, "bond_order": 0.8, "charge": -1.0, "hydrogen_bonds_accepted": 1, "angle_from_the_leaving_atom": 124}, {"atoms": "Si6–N9", "group": "NH₃", "length_ang": 1.959, "bond_order": 0.46, "charge": -0.79, "hydrogen_bonds_accepted": 0, "angle_from_the_leaving_atom": 89}, {"atoms": "Si6–F10", "group": "F", "length_ang": 1.722, "bond_order": 0.47, "charge": -0.64, "hydrogen_bonds_accepted": 0, "angle_from_the_leaving_atom": 91}], "other_changing_bonds": [{"atoms": "N7–H32", "length_ang": 1.185, "bond_order": 0.55}, {"atoms": "O12–H32", "length_ang": 1.358, "bond_order": 0.32}]}, {"point": "intermediate 2", "what": "an adduct", "molecules": "Si₂H₁₅N₇F⁺ + 4 H₂O", "free_energy_at_25_C_kJ_per_mol": {"ωB97M-V": -133.2, "PBE0-D3(BJ)": -138.3, "r²SCAN-D4": -138.0, "LC-ωPBE-D3(BJ)": -135.5, "ωB97M-V in C-PCM": -138.0}, "energy_without_thermal_terms_by_ωB97M-V_kJ_per_mol": -238.2, "centre": "Si6", "centre's_charge": 1.8, "centre's_neighbours": [{"atoms": "Si6–N5", "group": "NH(Si), which leaves", "length_ang": 1.723, "bond_order": 0.78, "charge": -1.19, "hydrogen_bonds_accepted": 0}, {"atoms": "Si6–N7", "group": "NH₃", "length_ang": 1.955, "bond_order": 0.46, "charge": -0.77, "hydrogen_bonds_accepted": 0, "angle_from_the_leaving_atom": 91}, {"atoms": "Si6–N8", "group": "NH₃", "length_ang": 1.947, "bond_order": 0.47, "charge": -0.77, "hydrogen_bonds_accepted": 0, "angle_from_the_leaving_atom": 93}, {"atoms": "Si6–N9", "group": "NH₂", "length_ang": 1.725, "bond_order": 0.8, "charge": -1.02, "hydrogen_bonds_accepted": 1, "angle_from_the_leaving_atom": 124}, {"atoms": "Si6–F10", "group": "F", "length_ang": 1.648, "bond_order": 0.57, "charge": -0.6, "hydrogen_bonds_accepted": 0, "angle_from_the_leaving_atom": 116}]}, {"point": "saddle 3", "what": "Between the two ends of its descents, Si6–O11 forms.", "unstable_mode_per_cm": "64i", "that_mode_mostly_changes": ["Si6–O11"], "free_energy_at_25_C_kJ_per_mol": {"ωB97M-V": -82.0, "PBE0-D3(BJ)": -82.3, "r²SCAN-D4": -84.1, "LC-ωPBE-D3(BJ)": -84.3, "ωB97M-V in C-PCM": -84.1}, "energy_without_thermal_terms_by_ωB97M-V_kJ_per_mol": -179.2, "centre": "Si6", "centre's_charge": 1.79, "centre's_neighbours": [{"atoms": "Si6–N5", "group": "NH(Si), which leaves", "length_ang": 1.754, "bond_order": 0.74, "charge": -1.19, "hydrogen_bonds_accepted": 0}, {"atoms": "Si6–N7", "group": "NH₃", "length_ang": 1.948, "bond_order": 0.47, "charge": -0.75, "hydrogen_bonds_accepted": 0, "angle_from_the_leaving_atom": 90}, {"atoms": "Si6–N8", "group": "NH₃", "length_ang": 1.916, "bond_order": 0.49, "charge": -0.76, "hydrogen_bonds_accepted": 0, "angle_from_the_leaving_atom": 93}, {"atoms": "Si6–N9", "group": "NH₂", "length_ang": 1.757, "bond_order": 0.71, "charge": -1.01, "hydrogen_bonds_accepted": 1, "angle_from_the_leaving_atom": 104}, {"atoms": "Si6–F10", "group": "F", "length_ang": 1.686, "bond_order": 0.53, "charge": -0.63, "hydrogen_bonds_accepted": 0, "angle_from_the_leaving_atom": 158}, {"atoms": "Si6–O11", "group": "OH₂", "length_ang": 2.481, "bond_order": 0.15, "charge": -0.76, "hydrogen_bonds_accepted": 0, "angle_from_the_leaving_atom": 81}]}, {"point": "intermediate 3", "what": "an adduct", "molecules": "Si₂H₁₇N₇OF⁺ + 3 H₂O", "free_energy_at_25_C_kJ_per_mol": {"ωB97M-V": -101.5, "PBE0-D3(BJ)": -102.4, "r²SCAN-D4": -104.9, "LC-ωPBE-D3(BJ)": -107.1, "ωB97M-V in C-PCM": -106.2}, "energy_without_thermal_terms_by_ωB97M-V_kJ_per_mol": -193.6, "centre": "Si6", "centre's_charge": 1.76, "centre's_neighbours": [{"atoms": "Si6–N5", "group": "NH(Si), which leaves", "length_ang": 1.792, "bond_order": 0.66, "charge": -1.2, "hydrogen_bonds_accepted": 0}, {"atoms": "Si6–N7", "group": "NH₃", "length_ang": 1.97, "bond_order": 0.44, "charge": -0.75, "hydrogen_bonds_accepted": 0, "angle_from_the_leaving_atom": 92}, {"atoms": "Si6–N8", "group": "NH₃", "length_ang": 1.959, "bond_order": 0.46, "charge": -0.75, "hydrogen_bonds_accepted": 0, "angle_from_the_leaving_atom": 95}, {"atoms": "Si6–N9", "group": "NH₂", "length_ang": 1.805, "bond_order": 0.67, "charge": -1.0, "hydrogen_bonds_accepted": 1, "angle_from_the_leaving_atom": 94}, {"atoms": "Si6–F10", "group": "F", "length_ang": 1.714, "bond_order": 0.49, "charge": -0.65, "hydrogen_bonds_accepted": 0, "angle_from_the_leaving_atom": 172}, {"atoms": "Si6–O11", "group": "OH₂", "length_ang": 1.915, "bond_order": 0.4, "charge": -0.71, "hydrogen_bonds_accepted": 0, "angle_from_the_leaving_atom": 89}], "imaginary_modes_counted_as_real_per_cm": ["49i"]}, {"point": "saddle 4", "what": "Between the two ends of its descents, H36 moves from O11 to N4.", "unstable_mode_per_cm": "701i", "that_mode_mostly_changes": ["N4–H36", "O11–H36"], "free_energy_at_25_C_kJ_per_mol": {"ωB97M-V": -95.5, "PBE0-D3(BJ)": -102.5, "r²SCAN-D4": -106.6, "LC-ωPBE-D3(BJ)": -104.3, "ωB97M-V in C-PCM": -100.1}, "energy_without_thermal_terms_by_ωB97M-V_kJ_per_mol": -188.8, "centre": "Si6", "centre's_charge": 1.76, "centre's_neighbours": [{"atoms": "Si6–N5", "group": "NH(Si), which leaves", "length_ang": 1.802, "bond_order": 0.64, "charge": -1.2, "hydrogen_bonds_accepted": 0}, {"atoms": "Si6–N7", "group": "NH₃", "length_ang": 1.958, "bond_order": 0.45, "charge": -0.75, "hydrogen_bonds_accepted": 0, "angle_from_the_leaving_atom": 92}, {"atoms": "Si6–N8", "group": "NH₃", "length_ang": 1.974, "bond_order": 0.44, "charge": -0.75, "hydrogen_bonds_accepted": 0, "angle_from_the_leaving_atom": 94}, {"atoms": "Si6–N9", "group": "NH₂", "length_ang": 1.81, "bond_order": 0.66, "charge": -0.99, "hydrogen_bonds_accepted": 1, "angle_from_the_leaving_atom": 93}, {"atoms": "Si6–F10", "group": "F", "length_ang": 1.726, "bond_order": 0.48, "charge": -0.66, "hydrogen_bonds_accepted": 0, "angle_from_the_leaving_atom": 174}, {"atoms": "Si6–O11", "group": "OH₂", "length_ang": 1.866, "bond_order": 0.44, "charge": -0.76, "hydrogen_bonds_accepted": 0, "angle_from_the_leaving_atom": 89}], "other_changing_bonds": [{"atoms": "N4–H36", "length_ang": 1.355, "bond_order": 0.36}, {"atoms": "O11–H36", "length_ang": 1.157, "bond_order": 0.47}]}, {"point": "intermediate 4", "what": "an adduct", "molecules": "Si₂H₁₇N₇OF⁺ + 3 H₂O", "free_energy_at_25_C_kJ_per_mol": {"ωB97M-V": -127.2, "PBE0-D3(BJ)": -125.5, "r²SCAN-D4": -129.8, "LC-ωPBE-D3(BJ)": -132.1, "ωB97M-V in C-PCM": -131.2}, "energy_without_thermal_terms_by_ωB97M-V_kJ_per_mol": -226.1, "centre": "Si6", "centre's_charge": 1.76, "centre's_neighbours": [{"atoms": "Si6–N5", "group": "NH(Si), which leaves", "length_ang": 1.806, "bond_order": 0.61, "charge": -1.19, "hydrogen_bonds_accepted": 0}, {"atoms": "Si6–N7", "group": "NH₃", "length_ang": 1.991, "bond_order": 0.42, "charge": -0.75, "hydrogen_bonds_accepted": 0, "angle_from_the_leaving_atom": 93}, {"atoms": "Si6–N8", "group": "NH₃", "length_ang": 1.991, "bond_order": 0.42, "charge": -0.74, "hydrogen_bonds_accepted": 0, "angle_from_the_leaving_atom": 94}, {"atoms": "Si6–N9", "group": "NH₂", "length_ang": 1.831, "bond_order": 0.63, "charge": -0.99, "hydrogen_bonds_accepted": 1, "angle_from_the_leaving_atom": 91}, {"atoms": "Si6–F10", "group": "F", "length_ang": 1.743, "bond_order": 0.47, "charge": -0.66, "hydrogen_bonds_accepted": 0, "angle_from_the_leaving_atom": 178}, {"atoms": "Si6–O11", "group": "OH", "length_ang": 1.763, "bond_order": 0.57, "charge": -0.92, "hydrogen_bonds_accepted": 1, "angle_from_the_leaving_atom": 89}]}, {"point": "saddle 5", "what": "Between the two ends of its descents, H34 moves from O13 to N9.", "unstable_mode_per_cm": "1049i", "that_mode_mostly_changes": ["N9–H34", "O13–H34"], "free_energy_at_25_C_kJ_per_mol": {"ωB97M-V": -121.0, "PBE0-D3(BJ)": -124.5, "r²SCAN-D4": -131.9, "LC-ωPBE-D3(BJ)": -129.6, "ωB97M-V in C-PCM": -125.5}, "energy_without_thermal_terms_by_ωB97M-V_kJ_per_mol": -213.0, "centre": "Si6", "centre's_charge": 1.77, "centre's_neighbours": [{"atoms": "Si6–N5", "group": "NH(Si), which leaves", "length_ang": 1.799, "bond_order": 0.62, "charge": -1.19, "hydrogen_bonds_accepted": 0}, {"atoms": "Si6–N7", "group": "NH₃", "length_ang": 1.984, "bond_order": 0.43, "charge": -0.75, "hydrogen_bonds_accepted": 0, "angle_from_the_leaving_atom": 93}, {"atoms": "Si6–N8", "group": "NH₃", "length_ang": 1.975, "bond_order": 0.44, "charge": -0.75, "hydrogen_bonds_accepted": 0, "angle_from_the_leaving_atom": 93}, {"atoms": "Si6–N9", "group": "NH₂", "length_ang": 1.879, "bond_order": 0.56, "charge": -0.89, "hydrogen_bonds_accepted": 1, "angle_from_the_leaving_atom": 90}, {"atoms": "Si6–F10", "group": "F", "length_ang": 1.734, "bond_order": 0.48, "charge": -0.66, "hydrogen_bonds_accepted": 0, "angle_from_the_leaving_atom": 179}, {"atoms": "Si6–O11", "group": "OH", "length_ang": 1.748, "bond_order": 0.59, "charge": -0.93, "hydrogen_bonds_accepted": 1, "angle_from_the_leaving_atom": 90}], "other_changing_bonds": [{"atoms": "N9–H34", "length_ang": 1.301, "bond_order": 0.44}, {"atoms": "O13–H34", "length_ang": 1.217, "bond_order": 0.43}]}, {"point": "intermediate 5", "what": "an adduct", "molecules": "Si₂H₁₇N₇OF⁺ + 3 H₂O", "free_energy_at_25_C_kJ_per_mol": {"ωB97M-V": -164.6, "PBE0-D3(BJ)": -164.1, "r²SCAN-D4": -167.7, "LC-ωPBE-D3(BJ)": -169.0, "ωB97M-V in C-PCM": -173.0}, "energy_without_thermal_terms_by_ωB97M-V_kJ_per_mol": -264.2, "centre": "Si6", "centre's_charge": 1.78, "centre's_neighbours": [{"atoms": "Si6–N5", "group": "NH(Si), which leaves", "length_ang": 1.788, "bond_order": 0.66, "charge": -1.19, "hydrogen_bonds_accepted": 0}, {"atoms": "Si6–N7", "group": "NH₃", "length_ang": 1.973, "bond_order": 0.44, "charge": -0.75, "hydrogen_bonds_accepted": 0, "angle_from_the_leaving_atom": 92}, {"atoms": "Si6–N8", "group": "NH₃", "length_ang": 1.959, "bond_order": 0.45, "charge": -0.76, "hydrogen_bonds_accepted": 0, "angle_from_the_leaving_atom": 93}, {"atoms": "Si6–N9", "group": "NH₃", "length_ang": 1.985, "bond_order": 0.45, "charge": -0.75, "hydrogen_bonds_accepted": 0, "angle_from_the_leaving_atom": 177}, {"atoms": "Si6–F10", "group": "F", "length_ang": 1.716, "bond_order": 0.49, "charge": -0.65, "hydrogen_bonds_accepted": 0, "angle_from_the_leaving_atom": 92}, {"atoms": "Si6–O11", "group": "OH", "length_ang": 1.72, "bond_order": 0.61, "charge": -0.92, "hydrogen_bonds_accepted": 1, "angle_from_the_leaving_atom": 98}]}, {"point": "saddle 6", "what": "Between the two ends of its descents, H33 moves from O12 to N5.", "unstable_mode_per_cm": "871i", "that_mode_mostly_changes": ["O12–H33", "N5–H33"], "free_energy_at_25_C_kJ_per_mol": {"ωB97M-V": -127.2, "PBE0-D3(BJ)": -133.1, "r²SCAN-D4": -141.7, "LC-ωPBE-D3(BJ)": -138.9, "ωB97M-V in C-PCM": -125.1}, "energy_without_thermal_terms_by_ωB97M-V_kJ_per_mol": -222.1, "note": "By ωB97M-V, with the thermal terms, it lies under a neighbouring minimum, and so is no barrier from that side.", "centre": "Si6", "centre's_charge": 1.78, "centre's_neighbours": [{"atoms": "Si6–N5", "group": "NH₂(Si), which leaves", "length_ang": 1.89, "bond_order": 0.55, "charge": -1.04, "hydrogen_bonds_accepted": 0}, {"atoms": "Si6–N7", "group": "NH₃", "length_ang": 1.959, "bond_order": 0.46, "charge": -0.75, "hydrogen_bonds_accepted": 0, "angle_from_the_leaving_atom": 91}, {"atoms": "Si6–N8", "group": "NH₃", "length_ang": 1.972, "bond_order": 0.47, "charge": -0.77, "hydrogen_bonds_accepted": 0, "angle_from_the_leaving_atom": 87}, {"atoms": "Si6–N9", "group": "NH₃", "length_ang": 1.951, "bond_order": 0.47, "charge": -0.75, "hydrogen_bonds_accepted": 0, "angle_from_the_leaving_atom": 93}, {"atoms": "Si6–F10", "group": "F", "length_ang": 1.7, "bond_order": 0.5, "charge": -0.65, "hydrogen_bonds_accepted": 0, "angle_from_the_leaving_atom": 173}, {"atoms": "Si6–O11", "group": "OH", "length_ang": 1.697, "bond_order": 0.66, "charge": -0.96, "hydrogen_bonds_accepted": 0, "angle_from_the_leaving_atom": 96}], "other_changing_bonds": [{"atoms": "N5–H33", "length_ang": 1.231, "bond_order": 0.49}, {"atoms": "O12–H33", "length_ang": 1.302, "bond_order": 0.36}]}, {"point": "intermediate 6", "what": "an adduct", "molecules": "Si₂H₁₈N₇OF²⁺ + OH⁻ + 2 H₂O", "free_energy_at_25_C_kJ_per_mol": {"ωB97M-V": -123.5, "PBE0-D3(BJ)": -129.9, "r²SCAN-D4": -136.6, "LC-ωPBE-D3(BJ)": -133.9, "ωB97M-V in C-PCM": -124.0}, "energy_without_thermal_terms_by_ωB97M-V_kJ_per_mol": -228.4, "centre": "Si6", "centre's_charge": 1.78, "centre's_neighbours": [{"atoms": "Si6–N5", "group": "NH₂(Si), which leaves", "length_ang": 1.936, "bond_order": 0.5, "charge": -0.98, "hydrogen_bonds_accepted": 0}, {"atoms": "Si6–N7", "group": "NH₃", "length_ang": 1.942, "bond_order": 0.47, "charge": -0.76, "hydrogen_bonds_accepted": 0, "angle_from_the_leaving_atom": 89}, {"atoms": "Si6–N8", "group": "NH₃", "length_ang": 1.934, "bond_order": 0.48, "charge": -0.76, "hydrogen_bonds_accepted": 0, "angle_from_the_leaving_atom": 92}, {"atoms": "Si6–N9", "group": "NH₃", "length_ang": 1.967, "bond_order": 0.47, "charge": -0.77, "hydrogen_bonds_accepted": 0, "angle_from_the_leaving_atom": 86}, {"atoms": "Si6–F10", "group": "F", "length_ang": 1.692, "bond_order": 0.51, "charge": -0.64, "hydrogen_bonds_accepted": 0, "angle_from_the_leaving_atom": 171}, {"atoms": "Si6–O11", "group": "OH", "length_ang": 1.694, "bond_order": 0.66, "charge": -0.96, "hydrogen_bonds_accepted": 0, "angle_from_the_leaving_atom": 97}], "imaginary_modes_counted_as_real_per_cm": ["21i"]}, {"point": "saddle 7", "what": "Between the two ends of its descents, H35 moves from N8 to O14.", "unstable_mode_per_cm": "987i", "that_mode_mostly_changes": ["O14–H35", "N8–H35"], "free_energy_at_25_C_kJ_per_mol": {"ωB97M-V": -118.6, "PBE0-D3(BJ)": -122.7, "r²SCAN-D4": -131.2, "LC-ωPBE-D3(BJ)": -128.8, "ωB97M-V in C-PCM": -113.6}, "energy_without_thermal_terms_by_ωB97M-V_kJ_per_mol": -219.5, "centre": "Si6", "centre's_charge": 1.78, "centre's_neighbours": [{"atoms": "Si6–N5", "group": "NH₂(Si), which leaves", "length_ang": 1.954, "bond_order": 0.47, "charge": -0.95, "hydrogen_bonds_accepted": 0}, {"atoms": "Si6–N7", "group": "NH₃", "length_ang": 1.949, "bond_order": 0.47, "charge": -0.76, "hydrogen_bonds_accepted": 0, "angle_from_the_leaving_atom": 92}, {"atoms": "Si6–N8", "group": "NH₃", "length_ang": 1.874, "bond_order": 0.57, "charge": -0.87, "hydrogen_bonds_accepted": 0, "angle_from_the_leaving_atom": 86}, {"atoms": "Si6–N9", "group": "NH₃", "length_ang": 1.964, "bond_order": 0.46, "charge": -0.75, "hydrogen_bonds_accepted": 0, "angle_from_the_leaving_atom": 93}, {"atoms": "Si6–F10", "group": "F", "length_ang": 1.697, "bond_order": 0.51, "charge": -0.64, "hydrogen_bonds_accepted": 0, "angle_from_the_leaving_atom": 178}, {"atoms": "Si6–O11", "group": "OH", "length_ang": 1.715, "bond_order": 0.62, "charge": -0.92, "hydrogen_bonds_accepted": 0, "angle_from_the_leaving_atom": 87}], "other_changing_bonds": [{"atoms": "N8–H35", "length_ang": 1.255, "bond_order": 0.48}, {"atoms": "O14–H35", "length_ang": 1.265, "bond_order": 0.39}]}, {"point": "intermediate 7", "what": "an adduct", "molecules": "Si₂H₁₇N₇OF⁺ + 3 H₂O", "free_energy_at_25_C_kJ_per_mol": {"ωB97M-V": -133.2, "PBE0-D3(BJ)": -131.8, "r²SCAN-D4": -134.4, "LC-ωPBE-D3(BJ)": -139.1, "ωB97M-V in C-PCM": -131.6}, "energy_without_thermal_terms_by_ωB97M-V_kJ_per_mol": -236.2, "centre": "Si6", "centre's_charge": 1.78, "centre's_neighbours": [{"atoms": "Si6–N5", "group": "NH₂(Si), which leaves", "length_ang": 1.978, "bond_order": 0.44, "charge": -0.93, "hydrogen_bonds_accepted": 0}, {"atoms": "Si6–N7", "group": "NH₃", "length_ang": 1.967, "bond_order": 0.46, "charge": -0.76, "hydrogen_bonds_accepted": 0, "angle_from_the_leaving_atom": 92}, {"atoms": "Si6–N8", "group": "NH₂", "length_ang": 1.819, "bond_order": 0.66, "charge": -1.0, "hydrogen_bonds_accepted": 1, "angle_from_the_leaving_atom": 87}, {"atoms": "Si6–N9", "group": "NH₃", "length_ang": 1.957, "bond_order": 0.46, "charge": -0.75, "hydrogen_bonds_accepted": 0, "angle_from_the_leaving_atom": 90}, {"atoms": "Si6–F10", "group": "F", "length_ang": 1.704, "bond_order": 0.51, "charge": -0.64, "hydrogen_bonds_accepted": 0, "angle_from_the_leaving_atom": 178}, {"atoms": "Si6–O11", "group": "OH", "length_ang": 1.732, "bond_order": 0.6, "charge": -0.93, "hydrogen_bonds_accepted": 0, "angle_from_the_leaving_atom": 86}]}, {"point": "saddle 8", "what": "Between the two ends of its descents, Si6–N5 breaks.", "unstable_mode_per_cm": "74i", "that_mode_mostly_changes": ["N5–Si6"], "free_energy_at_25_C_kJ_per_mol": {"ωB97M-V": -114.8, "PBE0-D3(BJ)": -113.5, "r²SCAN-D4": -118.8, "LC-ωPBE-D3(BJ)": -114.3, "ωB97M-V in C-PCM": -117.5}, "energy_without_thermal_terms_by_ωB97M-V_kJ_per_mol": -217.1, "centre": "Si6", "centre's_charge": 1.82, "centre's_neighbours": [{"atoms": "Si6–N5", "group": "NH₂(Si), which leaves", "length_ang": 2.674, "bond_order": 0.14, "charge": -1.0, "hydrogen_bonds_accepted": 0}, {"atoms": "Si6–N7", "group": "NH₃", "length_ang": 1.902, "bond_order": 0.51, "charge": -0.77, "hydrogen_bonds_accepted": 0, "angle_from_the_leaving_atom": 79}, {"atoms": "Si6–N8", "group": "NH₃", "length_ang": 1.933, "bond_order": 0.48, "charge": -0.76, "hydrogen_bonds_accepted": 0, "angle_from_the_leaving_atom": 85}, {"atoms": "Si6–N9", "group": "NH₂", "length_ang": 1.769, "bond_order": 0.72, "charge": -1.01, "hydrogen_bonds_accepted": 1, "angle_from_the_leaving_atom": 86}, {"atoms": "Si6–F10", "group": "F", "length_ang": 1.674, "bond_order": 0.54, "charge": -0.62, "hydrogen_bonds_accepted": 0, "angle_from_the_leaving_atom": 73}, {"atoms": "Si6–O11", "group": "OH", "length_ang": 1.685, "bond_order": 0.68, "charge": -0.94, "hydrogen_bonds_accepted": 0, "angle_from_the_leaving_atom": 168}]}, {"point": "the products' complex", "molecules": "SiH₉N₃OF⁺ + SiH₈N₄ + 3 H₂O", "free_energy_at_25_C_kJ_per_mol": {"ωB97M-V": -166.8, "PBE0-D3(BJ)": -169.2, "r²SCAN-D4": -174.3, "LC-ωPBE-D3(BJ)": -168.3, "ωB97M-V in C-PCM": -171.1}, "energy_without_thermal_terms_by_ωB97M-V_kJ_per_mol": -261.0, "centre": "Si6", "centre's_charge": 1.84, "centre's_neighbours": [{"atoms": "Si6–N5", "group": "NH₂(Si), which leaves", "length_ang": 3.916, "bond_order": 0, "charge": -1.01, "hydrogen_bonds_accepted": 1}, {"atoms": "Si6–N7", "group": "NH₃", "length_ang": 1.934, "bond_order": 0.47, "charge": -0.77, "hydrogen_bonds_accepted": 0}, {"atoms": "Si6–N8", "group": "NH₂", "length_ang": 1.705, "bond_order": 0.84, "charge": -1.04, "hydrogen_bonds_accepted": 0}, {"atoms": "Si6–N9", "group": "NH₃", "length_ang": 1.955, "bond_order": 0.46, "charge": -0.77, "hydrogen_bonds_accepted": 0}, {"atoms": "Si6–F10", "group": "F", "length_ang": 1.648, "bond_order": 0.57, "charge": -0.61, "hydrogen_bonds_accepted": 0}, {"atoms": "Si6–O11", "group": "OH", "length_ang": 1.644, "bond_order": 0.75, "charge": -0.95, "hydrogen_bonds_accepted": 0}]}], "another_path": {"mechanism": "associative: the centre takes a new group, and the bond breaks afterwards", "points": ["the reactants' complex", "saddle 1", "intermediate 1", "saddle 2", "intermediate 2", "saddle 3", "intermediate 3", "saddle 4", "intermediate 4", "saddle 5", "intermediate 5", "saddle 6", "intermediate 6", {"point": "saddle 9", "what": "Between the two ends of its descents, H30 moves from O11 to O12.", "unstable_mode_per_cm": "812i", "that_mode_mostly_changes": ["O11–H30", "O12–H30"], "free_energy_at_25_C_kJ_per_mol": {"ωB97M-V": -108.0, "PBE0-D3(BJ)": -115.7, "r²SCAN-D4": -124.1, "LC-ωPBE-D3(BJ)": -120.1, "ωB97M-V in C-PCM": -106.6}, "energy_without_thermal_terms_by_ωB97M-V_kJ_per_mol": -201.6, "centre": "Si6", "centre's_charge": 1.77, "centre's_neighbours": [{"atoms": "Si6–N5", "group": "NH₂(Si), which leaves", "length_ang": 1.986, "bond_order": 0.46, "charge": -0.95, "hydrogen_bonds_accepted": 0}, {"atoms": "Si6–N7", "group": "NH₃", "length_ang": 1.958, "bond_order": 0.47, "charge": -0.76, "hydrogen_bonds_accepted": 0, "angle_from_the_leaving_atom": 175}, {"atoms": "Si6–N8", "group": "NH₃", "length_ang": 1.949, "bond_order": 0.47, "charge": -0.77, "hydrogen_bonds_accepted": 0, "angle_from_the_leaving_atom": 91}, {"atoms": "Si6–N9", "group": "NH₃", "length_ang": 1.977, "bond_order": 0.46, "charge": -0.76, "hydrogen_bonds_accepted": 0, "angle_from_the_leaving_atom": 89}, {"atoms": "Si6–F10", "group": "F", "length_ang": 1.701, "bond_order": 0.51, "charge": -0.64, "hydrogen_bonds_accepted": 0, "angle_from_the_leaving_atom": 89}, {"atoms": "Si6–O11", "group": "O", "length_ang": 1.657, "bond_order": 0.75, "charge": -1.03, "hydrogen_bonds_accepted": 2, "angle_from_the_leaving_atom": 93}], "other_changing_bonds": [{"atoms": "O11–H30", "length_ang": 1.224, "bond_order": 0.41}, {"atoms": "O12–H30", "length_ang": 1.195, "bond_order": 0.45}]}, {"point": "intermediate 8", "what": "an adduct", "molecules": "Si₂H₁₇N₇OF⁺ + 3 H₂O", "free_energy_at_25_C_kJ_per_mol": {"ωB97M-V": -135.0, "PBE0-D3(BJ)": -134.9, "r²SCAN-D4": -143.7, "LC-ωPBE-D3(BJ)": -144.1, "ωB97M-V in C-PCM": -130.8}, "energy_without_thermal_terms_by_ωB97M-V_kJ_per_mol": -228.5, "centre": "Si6", "centre's_charge": 1.77, "centre's_neighbours": [{"atoms": "Si6–N5", "group": "NH₂(Si), which leaves", "length_ang": 1.977, "bond_order": 0.46, "charge": -0.93, "hydrogen_bonds_accepted": 0}, {"atoms": "Si6–N7", "group": "NH₃", "length_ang": 1.98, "bond_order": 0.45, "charge": -0.75, "hydrogen_bonds_accepted": 0, "angle_from_the_leaving_atom": 170}, {"atoms": "Si6–N8", "group": "NH₃", "length_ang": 1.976, "bond_order": 0.45, "charge": -0.75, "hydrogen_bonds_accepted": 0, "angle_from_the_leaving_atom": 89}, {"atoms": "Si6–N9", "group": "NH₃", "length_ang": 1.938, "bond_order": 0.48, "charge": -0.76, "hydrogen_bonds_accepted": 0, "angle_from_the_leaving_atom": 95}, {"atoms": "Si6–F10", "group": "F", "length_ang": 1.709, "bond_order": 0.5, "charge": -0.65, "hydrogen_bonds_accepted": 0, "angle_from_the_leaving_atom": 86}, {"atoms": "Si6–O11", "group": "O", "length_ang": 1.637, "bond_order": 0.79, "charge": -1.06, "hydrogen_bonds_accepted": 3, "angle_from_the_leaving_atom": 95}]}, {"point": "saddle 10", "what": "Between the two ends of its descents, Si6–N5 breaks.", "unstable_mode_per_cm": "104i", "that_mode_mostly_changes": ["N5–Si6"], "free_energy_at_25_C_kJ_per_mol": {"ωB97M-V": -104.7, "PBE0-D3(BJ)": -105.2, "r²SCAN-D4": -113.9, "LC-ωPBE-D3(BJ)": -109.0, "ωB97M-V in C-PCM": -103.2}, "energy_without_thermal_terms_by_ωB97M-V_kJ_per_mol": -193.5, "centre": "Si6", "centre's_charge": 1.82, "centre's_neighbours": [{"atoms": "Si6–N5", "group": "NH₂(Si), which leaves", "length_ang": 2.821, "bond_order": 0.1, "charge": -1.02, "hydrogen_bonds_accepted": 0}, {"atoms": "Si6–N7", "group": "NH₃", "length_ang": 1.931, "bond_order": 0.48, "charge": -0.77, "hydrogen_bonds_accepted": 0, "angle_from_the_leaving_atom": 90}, {"atoms": "Si6–N8", "group": "NH₃", "length_ang": 1.953, "bond_order": 0.46, "charge": -0.76, "hydrogen_bonds_accepted": 0, "angle_from_the_leaving_atom": 87}, {"atoms": "Si6–N9", "group": "NH₃", "length_ang": 1.896, "bond_order": 0.53, "charge": -0.77, "hydrogen_bonds_accepted": 0, "angle_from_the_leaving_atom": 72}, {"atoms": "Si6–F10", "group": "F", "length_ang": 1.646, "bond_order": 0.57, "charge": -0.61, "hydrogen_bonds_accepted": 0, "angle_from_the_leaving_atom": 170}, {"atoms": "Si6–O11", "group": "O", "length_ang": 1.593, "bond_order": 0.93, "charge": -1.04, "hydrogen_bonds_accepted": 3, "angle_from_the_leaving_atom": 77}]}, "the products' complex"]}, "net_reaction": {"about": "That bond's reaction with the neutral reagent, between separate molecules in the continuum with no explicit water, each at 1 mol/L but for water, which is pure. Against eight measured equilibria, ωB97M-V's net reactions are 28 kJ/mol (109%) too favourable for the four in which HF replaces a borate's OH, and 6 (47%) off on average for the rest. Against the NBS tables (Wagman et al., J. Phys. Chem. Ref. Data 11, Suppl. 2, 1982), ωB97M-V in SMD hydrates a lone HF 14 kJ/mol (43%) too weakly, and a water 4 kJ/mol (16%) too strongly, which by itself makes the side with HF too high.", "smiles": "F + N[Si](N)(N)N[Si](N)(N)N >> N[Si](N)(N)F + N[Si](N)(N)N", "free_energy_at_25_C_kJ_per_mol": {"ωB97M-V": -89.8, "PBE0-D3(BJ)": -84.8, "r²SCAN-D4": -93.2, "LC-ωPBE-D3(BJ)": -85.2, "CCSD(T)": -87.9, "ωB97M-V in C-PCM": -91.3}, "energy_without_thermal_terms_by_ωB97M-V_kJ_per_mol": -75.9}, "other_saddles_or_held_points": {"about": "These are the structures' own B3LYP-D4 energies, with no thermal terms, above the reactants' complex. None is on the paths above.", "list": [{"between": ["intermediate 5", "an adduct"], "is_a_saddle": true, "energy_kJ_per_mol": -0.3, "changing_bonds_ang": ["Si–F 2.71"]}, {"between": ["an adduct", "an adduct"], "is_a_saddle": true, "energy_kJ_per_mol": 2.1, "changing_bonds_ang": ["N–H 1.23", "N–H 1.39"]}, {"between": ["an adduct", "an adduct"], "is_a_saddle": true, "energy_kJ_per_mol": 5.1, "changing_bonds_ang": ["N–H 1.36", "O–H 1.15"]}, {"between": ["the products' complex", "intermediate 6"], "is_a_saddle": true, "energy_kJ_per_mol": 7.5, "changing_bonds_ang": ["N–Si 2.91"]}, {"between": ["an adduct", "an adduct"], "is_a_saddle": true, "energy_kJ_per_mol": 29.3, "changing_bonds_ang": ["N–H 1.49", "F–H 1.13", "O–H 1.09", "O–H 1.22"]}, {"between": ["an adduct", "an adduct"], "is_a_saddle": true, "energy_kJ_per_mol": 30.0, "changing_bonds_ang": ["F–H 1.28", "O–H 1.26", "O–H 1.10", "O–H 1.16"]}, {"between": ["the reactants' complex", "an adduct"], "is_a_saddle": true, "energy_kJ_per_mol": 45.3, "changing_bonds_ang": ["Si–O 2.95"]}, {"between": ["the reactants' complex", "an adduct"], "is_a_saddle": true, "energy_kJ_per_mol": 45.5, "changing_bonds_ang": ["Si–O 2.65"]}]}, "starts_in_the_search": 9514, "series": ["Si(NH₂)₃ bound to N, in which what changes is the group that leaves", "M(NH₂)₃–NHM(NH₂)₃, in which what changes is the element M", "Si(NH₂)₃–NHSi(NH₂)₃ with each etchant"], "structures_ang": {"the separate cluster": ["N 0.665 1.575 -2.107", "Si 1.224 0.614 -0.791", "N 1.332 -0.965 -1.476", "N 2.629 1.459 -0.245", "N 0.266 0.432 0.635", "Si -1.153 -0.499 0.961", "N -1.053 -2.204 1.181", "N -2.139 -0.341 -0.444", "N -1.681 0.076 2.503", "H -0.098 1.233 -2.685", "H 0.601 2.585 -1.997", "H 1.801 -1.103 -2.368", "H 1.472 -1.768 -0.868", "H 3.324 1.746 -0.932", "H 3.092 1.156 0.610", "H 0.599 0.973 1.432", "H -0.593 -2.575 2.010", "H -0.869 -2.800 0.378", "H -3.013 -0.858 -0.514", "H -2.219 0.563 -0.904", "H -1.711 1.079 2.677", "H -2.477 -0.377 2.947"], "the reactants' complex": ["N -1.569 2.100 -0.680", "Si -1.605 0.834 0.438", "N -2.769 1.175 1.628", "N -2.239 -0.739 -0.267", "N -0.001 0.402 0.845", "Si 1.511 1.204 0.777", "N 2.281 0.549 -0.760", "N 1.269 2.873 0.704", "N 2.687 0.803 1.929", "F 1.770 -2.071 -0.953", "O 0.408 1.167 -2.855", "O -0.335 -1.406 -2.269", "O -1.885 -2.796 1.646", "O 0.792 -2.487 1.380", "H -2.411 2.635 -0.878", "H -0.943 2.062 -1.486", "H -3.120 0.436 2.233", "H -2.733 2.061 2.130", "H -3.201 -0.658 -0.613", "H -2.222 -1.526 0.427", "H 0.113 -0.561 1.187", "H 3.265 0.813 -0.877", "H 2.207 -0.505 -0.813", "H 2.049 3.526 0.690", "H 0.423 3.263 0.293", "H 3.217 -0.064 1.863", "H 2.573 1.089 2.899", "H 1.457 -2.891 1.955", "H 0.680 1.292 -3.776", "H 0.094 0.231 -2.794", "H 1.759 0.892 -1.593", "H 0.483 -1.733 -1.785", "H -0.523 -2.062 -2.956", "H -2.164 -3.676 1.352", "H -1.636 -1.046 -1.064", "H 1.216 -2.391 0.475", "H -0.898 -2.795 1.569"], "saddle 1": ["N -2.024 2.175 1.763", "Si -1.570 0.940 0.690", "N -2.724 -0.283 0.687", "N -1.508 1.898 -0.890", "N -0.027 0.202 0.715", "Si 1.528 0.829 0.347", "N 1.956 0.674 -1.453", "N 1.186 2.539 0.308", "N 2.897 0.588 1.315", "F 1.920 -1.449 -0.006", "O -0.534 0.031 -2.787", "O 0.089 -2.337 -1.715", "O -1.568 -3.121 0.401", "O 0.829 -3.037 1.740", "H -1.633 3.113 1.694", "H -2.257 1.949 2.728", "H -2.499 -1.261 0.500", "H -3.708 -0.118 0.876", "H -2.354 2.441 -1.094", "H -1.309 1.269 -1.697", "H -0.047 -0.791 0.941", "H 2.459 1.492 -1.815", "H 2.543 -0.153 -1.604", "H 0.902 2.969 1.189", "H 1.875 3.151 -0.130", "H 3.276 -0.328 1.531", "H 3.240 1.331 1.917", "H 0.848 -2.592 2.600", "H -0.629 -0.030 -3.748", "H -0.397 -0.901 -2.454", "H 1.108 0.548 -2.044", "H 0.814 -2.027 -1.113", "H -0.596 -2.667 -1.092", "H -1.933 -4.018 0.425", "H -0.704 2.549 -0.826", "H 1.321 -2.430 1.118", "H -0.767 -3.144 0.982"], "intermediate 1": ["N 1.481 2.854 0.543", "Si 0.082 1.922 0.300", "N -1.111 2.401 1.398", "N -0.401 2.422 -1.413", "N 0.287 0.234 0.215", "Si -0.813 -1.027 -0.295", "N -0.614 -1.693 -1.906", "N -1.983 -1.638 0.859", "N 0.493 -2.384 0.372", "F -1.939 0.158 -0.868", "O 1.136 -1.620 3.151", "O 1.854 1.905 -3.005", "O -1.383 -0.540 3.348", "O 1.796 -0.806 -2.990", "H 2.248 2.851 -0.126", "H 1.813 3.041 1.487", "H -1.829 1.757 1.719", "H -1.373 3.374 1.539", "H -1.186 1.838 -1.729", "H -0.694 3.403 -1.479", "H 1.179 -0.061 0.608", "H -1.331 -1.426 -2.579", "H -0.448 -2.695 -1.992", "H -1.941 -2.623 1.118", "H -2.953 -1.397 0.661", "H 0.732 -2.232 1.368", "H 1.375 -2.352 -0.148", "H 1.247 -2.326 3.805", "H 1.843 2.189 -3.931", "H 0.149 -3.346 0.289", "H 0.242 -1.237 3.336", "H 1.858 0.912 -3.034", "H 0.390 2.282 -2.090", "H -1.660 -0.907 2.457", "H -1.958 -0.978 3.993", "H 2.481 -1.150 -2.397", "H 0.929 -1.106 -2.585"], "saddle 2": ["N 1.326 2.910 0.742", "Si -0.082 2.153 0.186", "N -1.425 2.997 0.797", "N -0.288 2.388 -1.632", "N 0.135 0.469 0.371", "Si -0.808 -0.835 -0.271", "N -0.504 -1.233 -2.030", "N -1.944 -1.752 0.661", "N 0.626 -2.082 0.206", "F -2.023 0.273 -0.783", "O 1.064 -1.654 3.091", "O 1.217 0.474 -2.781", "O -1.535 -0.739 3.288", "O 2.910 -0.866 -1.224", "H 2.242 2.472 0.679", "H 1.391 3.920 0.836", "H -2.354 2.835 0.413", "H -1.479 3.186 1.796", "H -1.245 2.183 -1.942", "H -0.078 3.348 -1.928", "H 0.977 0.230 0.892", "H -1.348 -1.119 -2.598", "H -0.146 -2.173 -2.218", "H -1.768 -2.735 0.862", "H -2.933 -1.609 0.466", "H 0.818 -2.057 1.225", "H 1.507 -1.817 -0.271", "H 1.188 -2.435 3.651", "H 1.358 0.478 -3.739", "H 0.430 -3.058 -0.036", "H 0.143 -1.347 3.280", "H 0.293 -0.466 -2.455", "H 0.354 1.716 -2.175", "H -1.770 -1.082 2.386", "H -2.106 -1.224 3.902", "H 3.502 -1.406 -1.767", "H 2.355 -0.344 -1.877"], "intermediate 2": ["N -2.929 -0.151 0.241", "Si -1.480 -0.489 1.131", "N -1.389 -0.223 2.833", "N -1.201 -2.181 0.836", "N -0.294 0.547 0.438", "Si 1.228 1.221 0.883", "N 0.984 2.681 -0.394", "N 1.520 -0.105 2.279", "N 2.718 0.796 0.127", "F 1.207 2.354 2.080", "O -0.232 -2.358 -1.771", "O 0.250 1.359 -2.930", "O 1.977 -0.744 -2.246", "O -2.020 -0.298 -2.511", "H -3.703 -0.808 0.348", "H -3.300 0.797 0.320", "H -1.829 -0.903 3.453", "H -1.549 0.719 3.192", "H -2.032 -2.775 0.814", "H -0.510 -2.634 1.437", "H -0.577 0.812 -0.505", "H 0.776 2.335 -1.351", "H 0.190 3.269 -0.121", "H 1.757 -1.033 1.913", "H 2.273 0.160 2.921", "H -0.254 -3.281 -2.062", "H 3.394 0.199 0.599", "H 0.654 -0.221 2.838", "H -0.610 0.898 -2.802", "H 2.226 -0.325 -1.390", "H 3.206 1.461 -0.471", "H 1.793 3.307 -0.460", "H 0.911 0.640 -2.791", "H 1.250 -1.372 -2.029", "H -2.414 -0.211 -1.608", "H -0.554 -2.360 -0.821", "H -1.436 -1.082 -2.420"], "saddle 3": ["N -1.928 -0.770 -2.200", "Si -0.382 -0.193 -1.636", "N 0.484 0.898 -2.673", "N 0.595 -1.598 -1.461", "N -0.686 0.624 -0.155", "Si -0.059 0.622 1.482", "N -1.037 2.263 1.865", "N 0.397 -1.238 1.420", "N 1.564 1.276 1.329", "F -0.073 0.417 3.156", "O -2.327 -0.265 1.956", "O 3.317 0.610 -2.231", "O 3.482 -0.478 0.364", "O -2.827 -2.166 0.056", "H -2.671 -0.072 -2.261", "H -1.920 -1.295 -3.077", "H 0.287 1.892 -2.550", "H 0.485 0.688 -3.673", "H 0.180 -2.520 -1.577", "H 1.554 -1.589 -1.800", "H -2.568 -0.959 1.289", "H -2.041 2.081 1.970", "H -0.932 2.975 1.135", "H 1.186 -1.452 2.036", "H -0.382 -1.830 1.718", "H 4.314 -0.250 0.805", "H 1.663 1.984 0.601", "H -1.417 1.322 -0.300", "H 2.342 0.727 -2.349", "H 3.412 0.214 -1.337", "H 1.974 1.646 2.187", "H -0.721 2.686 2.742", "H -2.558 -1.733 -0.804", "H 2.797 0.138 0.764", "H 0.648 -1.534 0.454", "H -2.398 -0.697 2.820", "H -3.753 -2.422 -0.064"], "intermediate 3": ["N -2.020 -0.053 -1.875", "Si -0.281 0.156 -1.846", "N 0.502 1.138 -3.036", "N 0.280 -1.474 -1.983", "N 0.064 0.886 -0.346", "Si -0.241 0.362 1.340", "N -1.197 2.033 1.756", "N 0.413 -1.462 1.056", "N 1.346 0.956 1.962", "F -0.748 -0.186 2.883", "O -1.946 -0.304 0.777", "O 3.299 0.933 -2.197", "O 3.344 -0.093 0.421", "O -2.643 -2.674 1.770", "H -2.570 0.797 -2.007", "H -2.402 -0.779 -2.484", "H 0.314 2.141 -3.028", "H 0.490 0.804 -4.000", "H -0.304 -2.169 -2.446", "H 1.258 -1.638 -2.218", "H -2.123 -0.300 -0.230", "H -2.157 2.021 1.401", "H -0.741 2.847 1.335", "H 1.378 -1.564 1.381", "H -0.142 -2.165 1.550", "H 4.192 0.094 0.848", "H 1.527 1.943 1.767", "H 0.820 1.566 -0.399", "H 2.359 1.016 -2.482", "H 3.267 0.587 -1.276", "H 1.466 0.838 2.969", "H -1.254 2.205 2.764", "H -3.082 -3.239 1.113", "H 2.641 0.295 1.041", "H 0.408 -1.709 0.050", "H -2.254 -1.174 1.157", "H -3.264 -2.633 2.514"], "saddle 4": ["N -2.148 0.169 -2.140", "Si -0.536 -0.292 -1.687", "N 0.703 -0.208 -2.897", "N -0.738 -1.993 -1.223", "N -0.007 0.544 -0.315", "Si 0.006 0.225 1.458", "N -1.685 1.173 1.726", "N 1.593 -0.948 1.392", "N 1.053 1.660 1.806", "F -0.080 -0.232 3.120", "O -1.023 -1.301 1.149", "O 3.088 -0.643 -1.288", "O 3.289 1.702 0.219", "O -3.883 -0.066 0.076", "H -2.292 1.174 -2.254", "H -2.551 -0.299 -2.954", "H 0.951 0.730 -3.220", "H 0.578 -0.798 -3.721", "H -1.538 -2.482 -1.633", "H 0.089 -2.583 -1.344", "H -1.053 -1.950 1.867", "H -1.637 2.130 1.366", "H -1.942 1.241 2.715", "H 2.056 -0.931 0.472", "H 2.295 -0.663 2.080", "H 4.077 1.709 0.782", "H 0.651 2.549 1.506", "H 0.656 1.284 -0.544", "H 2.307 -0.523 -1.880", "H 3.198 0.222 -0.830", "H 1.277 1.770 2.796", "H -2.471 0.716 1.234", "H -3.292 -0.058 -0.725", "H 2.502 1.679 0.860", "H 1.370 -1.925 1.595", "H -0.928 -1.785 0.103", "H -3.937 -0.999 0.332"], "intermediate 4": ["N -2.615 0.359 -1.888", "Si -0.993 -0.049 -1.578", "N 0.040 0.105 -2.950", "N -0.919 -1.869 -1.253", "N -0.343 0.697 -0.223", "Si -0.590 0.447 1.549", "N -2.067 1.779 1.638", "N 0.831 -0.940 1.703", "N 0.668 1.718 1.940", "F -0.867 0.159 3.245", "O -1.766 -0.814 1.180", "O 2.672 -0.224 -1.726", "O 2.982 1.204 0.628", "O 1.810 -2.743 -1.152", "H -3.250 0.548 -1.115", "H -3.114 -0.021 -2.690", "H 0.009 0.991 -3.456", "H 0.041 -0.656 -3.631", "H -1.464 -2.448 -1.901", "H 0.055 -2.247 -1.217", "H -2.154 -1.206 1.972", "H -1.872 2.603 1.063", "H -2.239 2.109 2.591", "H 1.417 -0.974 0.866", "H 1.453 -0.773 2.498", "H 3.418 2.057 0.484", "H 0.444 2.641 1.563", "H 0.472 1.268 -0.437", "H 1.811 0.001 -2.153", "H 2.723 0.325 -0.905", "H 0.806 1.852 2.943", "H -2.945 1.382 1.294", "H 2.220 -1.850 -1.296", "H 2.132 1.421 1.155", "H 0.434 -1.874 1.825", "H -1.327 -1.965 -0.304", "H 2.088 -3.012 -0.264"], "saddle 5": ["N -2.635 0.350 -1.828", "Si -1.009 -0.078 -1.578", "N -0.016 0.083 -2.975", "N -0.938 -1.902 -1.276", "N -0.312 0.650 -0.234", "Si -0.567 0.440 1.534", "N -2.025 1.784 1.585", "N 0.905 -0.865 1.714", "N 0.702 1.780 1.886", "F -0.824 0.250 3.238", "O -1.717 -0.839 1.219", "O 2.667 -0.193 -1.774", "O 2.742 1.136 0.572", "O 1.808 -2.704 -1.162", "H -3.243 0.546 -1.035", "H -3.165 -0.015 -2.618", "H -0.074 0.961 -3.492", "H 0.002 -0.689 -3.642", "H -1.478 -2.474 -1.934", "H 0.041 -2.270 -1.243", "H -2.118 -1.201 2.019", "H -1.862 2.556 0.933", "H -2.162 2.191 2.514", "H 1.774 -0.504 1.297", "H 1.107 -1.085 2.693", "H 3.540 1.604 0.855", "H 0.409 2.707 1.568", "H 0.518 1.190 -0.472", "H 1.808 0.022 -2.204", "H 2.695 0.342 -0.931", "H 0.900 1.877 2.884", "H -2.916 1.357 1.313", "H 2.209 -1.810 -1.330", "H 1.803 1.516 1.247", "H 0.687 -1.749 1.252", "H -1.341 -2.023 -0.330", "H 2.087 -2.943 -0.266"], "intermediate 5": ["N -2.085 -0.365 -2.759", "Si -0.669 0.576 -2.349", "N -0.536 1.898 -3.446", "N 0.585 -0.639 -2.368", "N -0.701 1.241 -0.783", "Si -0.291 0.653 0.855", "N 1.472 1.536 0.801", "N -2.072 -0.118 1.123", "N 0.106 0.076 2.712", "F -0.883 2.087 1.587", "O 0.393 -0.856 0.391", "O -2.474 -2.327 -0.824", "O 3.103 0.229 2.993", "O 2.685 -1.884 1.329", "H -2.966 0.151 -2.721", "H -2.052 -0.844 -3.661", "H 0.198 2.592 -3.312", "H -0.688 1.737 -4.440", "H 0.432 -1.461 -2.952", "H 1.542 -0.314 -2.510", "H 0.508 -0.939 -0.593", "H 2.104 1.355 1.591", "H 1.363 2.550 0.730", "H -2.307 -0.423 2.072", "H -2.782 0.572 0.862", "H -0.435 0.605 3.402", "H -0.114 -0.914 2.850", "H -1.106 2.176 -0.761", "H -1.668 -2.865 -0.796", "H -2.311 -1.662 -1.555", "H 1.098 0.177 2.976", "H 1.971 1.237 -0.041", "H 2.484 -2.737 1.743", "H 3.421 -0.002 3.878", "H -2.212 -0.935 0.503", "H 1.811 -1.541 0.992", "H 3.077 -0.619 2.482"], "saddle 6": ["N 1.130 -3.109 0.343", "Si 1.287 -1.457 0.718", "N 2.440 -0.844 -0.408", "N 1.490 -1.365 2.413", "N -0.118 -0.386 0.436", "Si -1.030 -0.254 -1.214", "N -1.790 -2.046 -0.989", "N -2.570 0.424 -0.188", "N -0.525 1.611 -1.479", "F -2.025 -0.100 -2.584", "O 0.252 -0.819 -2.174", "O 0.646 1.904 1.204", "O -1.875 2.719 1.470", "O 2.789 2.262 -0.369", "H 0.616 -3.744 0.948", "H 1.172 -3.450 -0.614", "H 3.280 -1.396 -0.571", "H 2.677 0.152 -0.385", "H 2.190 -1.945 2.871", "H 1.385 -0.477 2.900", "H -0.794 -0.604 1.176", "H -1.875 -2.378 -0.023", "H -1.194 -2.724 -1.472", "H -3.335 0.675 -0.822", "H -2.364 1.272 0.380", "H -0.058 2.051 -0.678", "H -1.317 2.213 -1.726", "H -0.898 2.500 1.412", "H 1.003 1.810 2.099", "H 1.135 -0.844 -1.739", "H 0.128 1.661 -2.266", "H -2.720 -2.124 -1.411", "H 0.267 0.718 0.821", "H -1.972 3.571 1.019", "H -2.965 -0.255 0.471", "H 2.017 2.182 0.261", "H 3.522 2.595 0.169"], "intermediate 6": ["N 0.834 -3.094 0.441", "Si 1.265 -1.483 0.792", "N 2.406 -0.994 -0.393", "N 1.501 -1.339 2.473", "N -0.112 -0.345 0.491", "Si -1.051 -0.252 -1.200", "N -1.755 -2.034 -0.877", "N -0.432 1.553 -1.510", "N -2.538 0.510 -0.163", "F -2.077 -0.121 -2.539", "O 0.198 -0.892 -2.148", "O 0.803 2.047 1.376", "O -1.647 2.829 1.261", "O 2.368 2.025 -0.653", "H 1.193 -3.572 -0.383", "H 0.603 -3.749 1.184", "H 3.217 -1.591 -0.553", "H 2.674 -0.008 -0.449", "H 2.135 -1.977 2.952", "H 1.502 -0.424 2.919", "H -0.799 -0.561 1.223", "H -1.036 -2.626 -0.426", "H -1.964 -2.470 -1.780", "H -0.600 1.786 -2.493", "H 0.587 1.666 -1.357", "H -2.936 -0.119 0.542", "H -3.312 0.752 -0.790", "H -0.656 2.590 1.359", "H 1.178 1.932 2.261", "H 1.084 -0.958 -1.724", "H -2.287 1.382 0.352", "H -2.607 -2.117 -0.314", "H 0.241 0.627 0.809", "H -1.672 3.722 0.888", "H -0.879 2.291 -0.955", "H 2.736 2.902 -0.832", "H 1.835 2.111 0.216"], "saddle 7": ["N 0.459 1.631 2.016", "Si 1.457 0.749 0.933", "N 2.332 -0.672 1.352", "N 2.603 1.854 0.343", "N 0.307 0.193 -0.357", "Si -1.166 -1.056 -0.063", "N -0.129 -2.555 -0.751", "N -1.737 -0.574 -1.781", "N -2.365 0.347 0.608", "F -2.461 -2.133 0.143", "O -0.538 -1.306 1.514", "O -1.220 3.411 0.337", "O 2.777 -2.063 -1.071", "O -1.446 1.917 -1.914", "H -0.269 1.120 2.514", "H 2.760 -1.593 -0.196", "H 3.194 -0.532 1.880", "H 1.776 -1.408 1.787", "H 2.355 2.819 0.136", "H 3.405 1.549 -0.204", "H -1.061 -1.902 2.066", "H -0.115 1.029 -0.809", "H -0.161 -3.308 -0.058", "H -2.699 -0.873 -1.960", "H -1.180 -0.979 -2.538", "H 0.879 -2.388 -0.931", "H -3.276 0.313 0.141", "H 0.884 -0.191 -1.115", "H -1.244 2.933 -0.535", "H -0.596 2.900 0.898", "H -2.048 1.320 0.530", "H -0.517 -2.949 -1.614", "H -0.985 2.160 -2.730", "H 3.282 -2.874 -0.913", "H -1.647 0.668 -1.930", "H 0.938 2.253 2.667", "H -2.548 0.188 1.603"], "intermediate 7": ["N 2.418 -0.495 1.314", "Si 1.254 0.744 1.038", "N 1.939 2.206 0.447", "N 0.211 1.192 2.314", "N 0.263 0.158 -0.357", "Si -1.111 -1.245 -0.116", "N -0.008 -2.579 -1.049", "N -1.865 -0.645 -1.659", "N -2.195 0.016 0.917", "F -2.301 -2.438 0.136", "O -0.264 -1.646 1.341", "O -0.454 3.774 -0.279", "O 2.878 -1.864 -1.122", "O -2.128 2.071 -1.778", "H 3.297 -0.189 1.734", "H 2.830 -1.386 -0.253", "H 2.426 2.804 1.115", "H 2.478 2.169 -0.419", "H 0.065 0.563 3.099", "H 0.192 2.165 2.615", "H -0.715 -2.298 1.894", "H -0.229 0.964 -0.761", "H -0.069 -3.462 -0.534", "H -2.754 -1.108 -1.855", "H -1.290 -0.790 -2.492", "H 1.003 -2.360 -1.110", "H -1.592 0.665 1.450", "H 0.894 -0.130 -1.114", "H -1.008 3.142 -0.790", "H 0.366 3.278 -0.061", "H -2.749 -0.494 1.610", "H -0.326 -2.778 -2.002", "H -2.039 2.319 -2.710", "H 3.448 -2.630 -0.959", "H -2.084 1.057 -1.769", "H 2.073 -1.321 1.805", "H -2.851 0.571 0.362"], "saddle 8": ["N -1.859 1.612 -0.122", "Si -1.954 -0.064 0.270", "N -2.649 -0.856 -1.100", "N -2.677 -0.080 1.843", "N -0.407 -0.834 0.478", "Si 1.916 0.476 0.282", "N 0.821 1.814 1.074", "N 2.580 -1.185 -0.451", "N 1.381 0.934 -1.341", "F 1.920 -0.312 1.759", "O 3.420 1.201 0.508", "O -0.694 1.125 3.541", "O -0.416 -0.579 -2.901", "O 0.622 -2.872 -1.853", "H -1.861 1.895 -1.101", "H -2.394 2.277 0.434", "H -3.506 -0.461 -1.489", "H -2.725 -1.874 -1.082", "H -3.540 0.452 1.968", "H -2.790 -0.991 2.290", "H 3.702 1.792 -0.203", "H 0.557 1.601 2.050", "H -0.084 1.934 0.571", "H 1.869 -1.807 -0.879", "H 3.066 -1.734 0.263", "H 1.013 1.880 -1.442", "H 2.096 0.810 -2.060", "H 0.246 -2.115 -2.372", "H -0.358 0.413 4.107", "H -1.408 0.699 3.000", "H 0.177 -0.028 -2.318", "H 1.297 2.721 1.076", "H -0.198 -1.135 1.429", "H -1.262 -0.644 -2.394", "H 3.269 -1.004 -1.189", "H -0.232 -1.622 -0.145", "H 1.064 -3.440 -2.501"], "the products' complex": ["N 2.655 -0.124 0.777", "Si 1.509 1.162 0.555", "N 2.133 2.776 0.618", "N 0.319 0.863 1.780", "N 0.708 1.107 -0.974", "Si -1.568 -1.968 -0.136", "N -0.465 -3.518 -0.487", "N -1.297 -1.378 -1.713", "N -2.809 -0.500 0.219", "F -2.811 -2.993 0.208", "O -0.647 -1.637 1.185", "O -0.289 4.393 0.642", "O 2.147 -2.339 -0.929", "O -1.805 2.210 -0.504", "H 3.609 0.066 0.466", "H 2.301 -1.572 -0.314", "H 2.658 3.033 1.455", "H 2.649 3.109 -0.199", "H 0.671 0.712 2.727", "H -0.449 1.534 1.829", "H -0.401 -0.696 1.426", "H 1.133 1.632 -1.739", "H -0.435 -4.143 0.324", "H -1.796 -0.587 -2.110", "H -0.786 -1.892 -2.425", "H 0.513 -3.217 -0.670", "H -2.428 0.446 0.032", "H 0.409 0.192 -1.321", "H -0.923 3.750 0.265", "H 0.566 3.897 0.649", "H -3.111 -0.507 1.198", "H -0.777 -4.084 -1.282", "H -2.235 2.453 -1.337", "H 2.925 -2.905 -0.820", "H -0.913 1.841 -0.765", "H 2.702 -0.537 1.711", "H -3.663 -0.578 -0.342"], "saddle 9": ["N 0.877 -2.803 -2.560", "Si -0.092 -2.145 -1.326", "N -1.586 -1.341 -1.585", "N -0.400 -3.341 -0.151", "N 0.939 -0.802 -0.684", "Si 0.806 0.267 0.985", "N 0.643 1.188 2.705", "N -1.112 0.482 0.717", "N 0.319 -1.374 1.974", "F 2.401 -0.182 1.369", "O 1.182 1.680 0.206", "O 0.557 1.666 -2.126", "O 0.216 3.870 1.273", "O -1.819 2.582 -1.336", "H 0.586 -3.655 -3.037", "H 1.421 -2.206 -3.181", "H -2.418 -1.913 -1.733", "H -1.610 -0.541 -2.218", "H 0.151 -4.197 -0.126", "H -1.340 -3.495 0.209", "H 1.912 -1.126 -0.676", "H -0.002 0.789 3.396", "H 0.351 2.164 2.552", "H -1.678 0.466 1.571", "H -1.510 -0.236 0.081", "H 0.165 -2.194 1.356", "H 1.080 -1.630 2.609", "H 0.583 3.063 0.792", "H 1.180 2.164 -2.674", "H 0.914 1.739 -0.988", "H -0.527 -1.302 2.549", "H 1.560 1.232 3.160", "H 0.930 -0.058 -1.414", "H -0.691 3.960 0.946", "H -1.311 1.377 0.243", "H -0.935 2.324 -1.726", "H -1.744 3.530 -1.155"], "intermediate 8": ["N -2.673 -0.340 -0.447", "Si -2.086 1.041 -1.273", "N -2.017 0.640 -2.915", "N -2.775 2.596 -1.162", "N -0.470 1.276 -0.460", "Si 0.992 -0.044 -0.297", "N 2.621 -1.168 -0.349", "N 2.200 1.417 0.262", "N -0.035 -1.511 -1.041", "F 1.383 0.387 -1.904", "O 0.621 -0.458 1.243", "O -1.678 -0.169 2.437", "O 2.452 0.056 3.023", "O 0.562 -3.041 1.727", "H -3.559 -0.745 -0.746", "H -2.589 -0.360 0.574", "H -1.840 -0.306 -3.243", "H -1.838 1.335 -3.634", "H -3.647 2.797 -1.648", "H -2.707 3.142 -0.305", "H -0.654 1.569 0.509", "H 3.309 -0.849 -1.039", "H 3.089 -1.181 0.563", "H 1.710 2.284 0.501", "H 2.896 1.669 -0.446", "H -1.050 -1.351 -0.882", "H 0.177 -2.387 -0.553", "H 2.959 -0.759 3.147", "H -1.713 0.739 2.770", "H -0.780 -0.247 1.976", "H 0.102 -1.668 -2.044", "H 2.434 -2.150 -0.574", "H -0.065 2.106 -0.908", "H 1.717 -0.188 2.368", "H 2.704 1.149 1.118", "H 0.566 -2.044 1.577", "H -0.319 -3.238 2.077"], "saddle 10": ["N -0.025 2.421 0.912", "Si 1.383 2.062 -0.020", "N 0.948 2.546 -1.627", "N 2.926 2.729 0.305", "N 1.477 0.332 0.087", "Si -0.826 -0.977 -0.882", "N -1.831 0.658 -0.672", "N 0.321 -2.510 -1.267", "N 0.016 -0.124 -2.350", "F -2.057 -1.682 -1.716", "O -0.864 -1.306 0.676", "O -2.973 -2.670 1.605", "O -0.922 0.233 2.845", "O 0.908 -2.767 2.012", "H -0.304 3.396 1.018", "H -0.175 1.914 1.789", "H 1.681 2.844 -2.270", "H 0.129 3.142 -1.745", "H 3.114 3.714 0.125", "H 3.473 2.397 1.098", "H 1.225 -0.088 0.980", "H -2.151 1.117 -1.531", "H -2.672 0.447 -0.126", "H 1.284 -2.365 -0.943", "H 0.375 -2.792 -2.252", "H 0.291 0.878 -2.176", "H -0.619 -0.126 -3.160", "H -0.407 -0.275 3.488", "H -3.173 -2.266 2.462", "H -2.192 -2.155 1.259", "H 0.879 -0.576 -2.668", "H -1.300 1.369 -0.116", "H 2.338 -0.101 -0.245", "H -0.904 -0.321 2.013", "H -0.029 -3.321 -0.747", "H 0.229 -2.242 1.498", "H 0.426 -3.539 2.342"]}, "run_times": ["search by a learned potential (OrbMol-v2) plus a model of solvation (37 atoms): 1,039 s on 32 vCPUs (AMD EPYC).", "convergence of saddles, with the descents to their ends, by B3LYP-D4 in C-PCM water, in PySCF, 18 runs (37 atoms): 425 to 1,349 s each on 16 vCPUs (AMD EPYC, Intel Xeon).", "relaxation of the lowest candidates by B3LYP-D4 in C-PCM water, in PySCF, 14 runs (37 atoms): 56 to 996 s each on 16 vCPUs (AMD EPYC, Intel Xeon).", "vibrations by B3LYP-D4 in C-PCM water, in PySCF, 20 runs (37 atoms): 998 to 2,172 s each on 32 vCPUs (AMD EPYC, Intel Xeon).", "def2-TZVPD single points in PySCF, in four functionals in SMD water, and in ωB97M-V also in C-PCM and a vacuum, 27 runs (37 atoms): 912 to 1,668 s each on 8 vCPUs (AMD EPYC, Intel Xeon).", "search by a learned potential (OrbMol-v2) plus a model of solvation, 4 runs (11 to 22 atoms): 122 to 392 s each on 16 vCPUs (AMD EPYC).", "relaxation of the lowest candidates by B3LYP-D4 in C-PCM water, in PySCF (22 atoms): 317 s on 8 vCPUs (AMD EPYC).", "vibrations by B3LYP-D4 in C-PCM water, in PySCF (22 atoms): 383 s on 16 vCPUs (AMD EPYC).", "relaxation of the lowest candidates by B3LYP-D4 in C-PCM water, in PySCF, 4 runs (2 to 15 atoms): 12 to 165 s each on 4 vCPUs (AMD EPYC, Intel Xeon).", "vibrations by B3LYP-D4 in C-PCM water, in PySCF, 4 runs (2 to 15 atoms): 7 to 311 s each on 4 vCPUs (AMD EPYC).", "search by a learned potential (OrbMol-v2) plus a model of solvation (2 atoms): 11 s on 4 vCPUs (AMD EPYC).", "def2-TZVPD single points in PySCF, in four functionals in SMD water, and in ωB97M-V also in C-PCM and a vacuum, 5 runs (2 to 22 atoms): 11 to 472 s each on 4 vCPUs (AMD EPYC)."]}